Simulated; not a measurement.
{"material": "amorphous SiO₂/largely crystalline HfO₂ with an oxide layer of 75% Mg and 25% Ga", "family": "dipole layers between amorphous silica and largely crystalline hafnia", "design": {"dopant": "Ga", "codopant": "Mg", "share": 75}, "added_cations_1e14_per_cm2": {"Ga": 1.81, "Mg": 5.44}, "method": "Learned potentials made this structure. NEP89 quenched the two films, and PET-MAD relaxed them, and then, with every mass set to 25 u, melted the middle of the stack at 5000 K, held it at 3200 K for 4.5 ps, cooled it to 1400 K in 9 ps and then to 100 K, and relaxed it. r²SCAN at 500 eV (PAW, Γ point, dipole correction) then relaxed it for up to 12 steps, towards 0.12 eV/Å. Atoms tagged 0 stayed where the potentials put them, and those tagged 2 moved as one body. The undoped stacks' and crystalline oxides' values were calculated beforehand in the DFT code, with the same PAW files. A threshold shift is the vacuum step of a blank, which is the same stack with a layer of HfO₂, less this stack's.", "check_against_measurements": "This method missed its check: for six elements, differences between mean shifts were 0.32 V off, where 0.25 was allowed and predicting no change gives 0.44. That supports a large change's direction, and not its size. The other quantities are unchecked. No measured shift was compared for Ga.", "limits": "There is no silicon channel, gate metal or fixed charge, and the layer was put at the interface by hand. The potentials have no explicit long-range electrostatics. PET-MAD's energies favour large dipoles more than r²SCAN's do, so it probably exaggerates differences between layers. The slab's free faces can set its gap. The melt's height is fixed by an assumed volume for each oxide, which the added thickness mostly repeats.", "note": "This is one small glass. Its step scatters from glass to glass by 0.6 to 1.2 V, depending on the layer, so only the mean of many is a prediction. A state's shares are as the DFT code divides it among the atoms, and another division would give other shares.", "zero_of_the_shifts": "The blank only adds HfO₂ to HfO₂, which should shift nothing, yet its vacuum step lies 0.26 ± 0.05 V from that of the stack with no layer, for an unknown cause. So the zero of these shifts is unsure by about that much, and those from the blank were mostly more negative than the measured ones. This layer's mean shift is negative from the blank and positive from the stack with no layer, so the calculation doesn't show which way it moves a threshold.", "threshold_shift_of_all_cells_V": {"mean": -0.257, "standard_error": 0.077, "cells": 128, "mean_from_the_stack_with_no_layer": 0.007}, "r2SCAN": {"vacuum_step_hafnia_less_silica_eV": -0.502, "slab_gap_eV": 4.177, "highest_filled_state_shares": {"O": 0.96, "Si": 0.0, "Hf": 0.04, "Mg": 0.0, "Ga": 0.0}, "lowest_empty_state_shares": {"O": 0.62, "Si": 0.1, "Hf": 0.05, "Mg": 0.17, "Ga": 0.06}, "threshold_shift_V": -1.338, "largest_force_left_eV_per_angstrom": 0.088, "dopants": {"Ga": {"effective_coordination_number": 3.91, "oxygen_bond_angstrom": 1.855, "share_of_its_oxygens_on_Si": 0.5, "share_of_its_oxygens_on_Hf": 0.5}, "Mg": {"effective_coordination_number": 3.7, "oxygen_bond_angstrom": 2.011, "share_of_its_oxygens_on_Si": 0.44, "share_of_its_oxygens_on_Hf": 0.61}}, "Si_O_Si_bridges": 39, "oxygens_on_one_Si": 18, "O_O_bonds": 0}, "structure_from_the_learned_potentials": {"cell_angstrom": [10.5, 10.5, 28.0], "elements": "O Si O Si O O Si Si O Si O Si O O O O Si O O O O Si Si O O O Si O O O O O Si O O O O Si O O O O Si O O Si Si Si O O O Si O O Si O O O O O O Si Si O O O O O Si Si Si Si O Hf O O Hf O O O Hf Hf O O O Hf O Hf O Hf O O Hf O O O O Hf O O O O O Hf Hf O O Hf Hf O O Hf Hf O Hf O O Hf O O O O O O O O Hf O Hf O Hf O O O O O O Hf O O O Hf Hf Hf Mg Mg O O O Ga Mg Mg O O O Mg O Mg Ga O O", "tags": "00111000011111000101011110011001010101110110101111110011011000000000001111222222211212111121222212111111212122222222212111122221112212121111211111111111111111111", "positions_angstrom": [[10.264, 2.8, 5.288], [2.263, 7.018, 6.832], [1.545, 4.967, 13.778], [6.121, 7.605, 14.559], [3.646, 7.02, 11.04], [3.798, 2.827, 8.077], [10.419, 5.594, 7.328], [8.931, 3.667, 5.797], [3.517, 6.931, 5.829], [1.952, 9.837, 16.148], [4.208, 0.84, 9.834], [3.451, 2.255, 9.545], [7.544, 3.741, 10.996], [6.075, 9.558, 10.753], [2.628, 7.058, 8.413], [5.298, 7.05, 7.653], [6.586, 6.3, 8.245], [5.894, 8.22, 13.102], [7.691, 7.498, 8.31], [8.707, 6.227, 10.391], [1.378, 5.684, 6.649], [0.468, 1.84, 10.583], [4.481, 2.772, 16.632], [9.583, 2.322, 9.813], [0.32, 0.222, 10.789], [4.754, 1.205, 6.136], [3.985, 2.627, 6.473], [6.764, 1.441, 10.007], [5.62, 2.245, 12.294], [5.816, 10.239, 8.106], [1.142, 0.468, 5.918], [2.456, 9.332, 17.628], [9.658, 3.0, 8.358], [0.95, 8.862, 15.368], [2.437, 2.69, 5.924], [4.022, 3.349, 10.602], [10.167, 6.987, 8.104], [7.41, 5.35, 10.859], [2.936, 2.484, 12.932], [5.097, 8.115, 15.743], [7.506, 3.908, 5.01], [1.585, 8.433, 10.384], [5.721, 0.2, 9.676], [3.308, 9.922, 7.228], [5.492, 6.06, 14.603], [5.055, 7.336, 6.066], [0.52, 9.45, 9.782], [9.042, 7.354, 9.213], [6.284, 5.767, 9.751], [7.903, 1.432, 12.528], [9.523, 8.765, 9.81], [5.95, 5.032, 13.439], [1.452, 8.335, 6.324], [1.031, 9.946, 8.325], [2.338, 7.005, 10.035], [1.884, 2.133, 9.885], [5.306, 8.948, 5.842], [1.549, 5.749, 10.599], [6.84, 3.874, 14.02], [5.923, 6.235, 5.2], [10.247, 4.506, 8.51], [1.723, 9.815, 6.903], [6.281, 4.722, 5.772], [6.855, 5.044, 7.261], [4.933, 3.802, 5.844], [8.547, 2.899, 7.179], [9.44, 5.187, 6.106], [0.447, 2.175, 7.773], [0.943, 2.064, 6.203], [4.836, 10.209, 6.801], [4.194, 3.067, 12.187], [7.043, 2.236, 11.378], [9.381, 3.896, 17.434], [6.762, 1.906, 14.428], [0.663, 6.464, 22.926], [0.658, 8.906, 22.988], [9.413, 2.518, 22.565], [2.409, 6.513, 20.968], [4.159, 6.463, 22.925], [2.41, 1.266, 20.984], [2.409, 7.759, 22.557], [4.529, 6.31, 16.867], [0.229, 7.676, 18.691], [9.41, 9.238, 21.174], [4.159, 10.303, 19.377], [5.912, 2.518, 22.565], [1.304, 3.778, 16.453], [9.509, 3.081, 19.231], [4.481, 7.601, 18.437], [2.25, 0.695, 18.694], [5.907, 6.517, 20.967], [9.401, 1.329, 18.086], [0.662, 5.1, 21.449], [2.41, 3.984, 21.168], [7.661, 8.906, 22.99], [0.661, 3.662, 22.984], [7.537, 10.166, 19.28], [9.41, 7.762, 22.558], [5.893, 2.7, 17.471], [9.112, 9.637, 13.662], [0.639, 10.256, 19.416], [4.148, 4.607, 19.237], [0.131, 2.126, 14.51], [9.423, 9.222, 18.728], [4.16, 10.352, 21.466], [9.016, 9.62, 16.819], [9.413, 6.514, 20.971], [9.445, 8.465, 15.321], [7.662, 10.354, 21.468], [5.912, 3.988, 21.17], [7.662, 1.22, 22.942], [2.411, 2.515, 22.566], [0.66, 10.352, 21.466], [9.414, 3.984, 21.166], [7.664, 5.1, 21.447], [0.664, 1.218, 22.942], [4.158, 8.904, 22.986], [9.438, 6.166, 18.222], [4.162, 1.218, 22.941], [4.504, 4.587, 12.771], [2.459, 6.114, 17.338], [4.903, 1.972, 15.302], [1.066, 2.48, 18.803], [5.912, 9.242, 21.178], [7.664, 3.663, 22.98], [5.911, 1.27, 20.984], [5.91, 7.76, 22.557], [7.646, 7.614, 14.951], [5.668, 9.104, 18.885], [8.136, 7.66, 18.556], [4.16, 5.1, 21.449], [2.409, 9.238, 21.175], [7.98, 4.975, 19.383], [9.411, 1.264, 20.985], [6.775, 5.852, 12.269], [7.659, 6.465, 22.92], [6.185, 5.556, 17.48], [2.276, 4.121, 18.204], [0.513, 4.927, 19.254], [6.252, 10.468, 14.358], [4.16, 3.661, 22.982], [7.424, 1.189, 17.744], [10.408, 2.313, 16.484], [6.156, 4.169, 18.866], [7.263, 9.681, 12.849], [2.234, 7.623, 18.726], [5.882, 10.278, 17.245], [3.372, 2.204, 17.692], [1.254, 0.736, 16.732], [1.292, 3.172, 13.494], [5.256, 7.911, 11.336], [1.105, 5.583, 15.68], [7.509, 2.541, 19.237], [3.992, 4.296, 16.449], [9.952, 6.563, 16.255], [2.594, 5.617, 12.219], [8.094, 1.786, 15.857], [9.844, 0.89, 13.131], [4.964, 10.068, 15.603], [3.226, 10.216, 15.244], [0.293, 2.416, 12.06]]}, "structure_after_r2SCAN": {"cell_angstrom": [10.5, 10.5, 28.0], "elements": "O Si O Si O O Si Si O Si O Si O O O O Si O O O O Si Si O O O Si O O O O O Si O O O O Si O O O O Si O O Si Si Si O O O Si O O Si O O O O O O Si Si O O O O O Si Si Si Si O Hf O O Hf O O O Hf Hf O O O Hf O Hf O Hf O O Hf O O O O Hf O O O O O Hf Hf O O Hf Hf O O Hf Hf O Hf O O Hf O O O O O O O O Hf O Hf O Hf O O O O O O Hf O O O Hf Hf Hf Mg Mg O O O Ga Mg Mg O O O Mg O Mg Ga O O", "tags": "00111000011111000101011110011001010101110110101111110011011000000000001111222222211212111121222212111111212122222222212111122221112212121111211111111111111111111", "positions_angstrom": [[10.264, 2.8, 5.288], [2.263, 7.018, 6.832], [1.658, 5.162, 13.731], [6.313, 7.823, 14.542], [3.714, 7.175, 11.017], [3.798, 2.827, 8.077], [10.419, 5.594, 7.328], [8.931, 3.667, 5.797], [3.517, 6.931, 5.829], [2.18, 10.165, 16.064], [4.247, 0.904, 9.849], [3.485, 2.316, 9.568], [7.63, 3.848, 10.991], [6.168, 9.69, 10.731], [2.628, 7.058, 8.413], [5.298, 7.05, 7.653], [6.586, 6.3, 8.245], [6.064, 8.429, 13.085], [7.691, 7.498, 8.31], [8.753, 6.305, 10.385], [1.378, 5.684, 6.649], [0.51, 1.891, 10.574], [4.716, 3.119, 16.589], [9.599, 2.329, 9.814], [0.372, 0.276, 10.776], [4.754, 1.205, 6.136], [3.985, 2.627, 6.473], [6.785, 1.574, 9.951], [5.707, 2.386, 12.271], [5.816, 10.239, 8.106], [1.142, 0.468, 5.918], [2.706, 9.681, 17.549], [9.658, 3.0, 8.358], [1.133, 9.227, 15.297], [2.437, 2.69, 5.924], [4.067, 3.434, 10.593], [10.167, 6.987, 8.104], [7.455, 5.444, 10.848], [3.027, 2.641, 12.94], [5.309, 8.368, 15.727], [7.506, 3.908, 5.01], [1.567, 8.447, 10.384], [5.765, 0.3, 9.652], [3.308, 9.922, 7.228], [5.622, 6.304, 14.551], [5.055, 7.336, 6.066], [0.524, 9.489, 9.789], [9.051, 7.407, 9.194], [6.312, 5.757, 9.735], [8.004, 1.58, 12.467], [9.521, 8.828, 9.772], [6.036, 5.233, 13.415], [1.452, 8.335, 6.324], [1.031, 9.946, 8.325], [2.388, 7.06, 10.037], [1.917, 2.185, 9.866], [5.306, 8.948, 5.842], [1.668, 5.774, 10.617], [6.959, 4.093, 13.967], [5.923, 6.235, 5.2], [10.247, 4.506, 8.51], [1.723, 9.815, 6.903], [6.281, 4.722, 5.772], [6.855, 5.044, 7.261], [4.933, 3.802, 5.844], [8.547, 2.899, 7.179], [9.44, 5.187, 6.106], [0.447, 2.175, 7.773], [0.943, 2.064, 6.203], [4.836, 10.209, 6.801], [4.286, 3.204, 12.182], [7.106, 2.349, 11.332], [9.619, 4.233, 17.364], [6.921, 2.135, 14.389], [0.947, 6.944, 22.843], [0.942, 9.386, 22.904], [9.696, 2.998, 22.482], [2.692, 6.993, 20.884], [4.442, 6.943, 22.841], [2.693, 1.746, 20.9], [2.692, 8.239, 22.473], [4.76, 6.622, 16.892], [0.464, 8.103, 18.598], [9.693, 9.718, 21.091], [4.445, 10.682, 19.298], [6.195, 2.998, 22.482], [1.546, 4.103, 16.403], [9.787, 3.476, 19.178], [4.736, 7.968, 18.409], [2.543, 1.044, 18.607], [6.19, 6.997, 20.883], [9.637, 1.669, 18.035], [0.946, 5.581, 21.366], [2.693, 4.464, 21.085], [7.944, 9.386, 22.906], [0.944, 4.143, 22.901], [7.802, 10.59, 19.225], [9.693, 8.242, 22.474], [6.122, 3.064, 17.428], [9.258, 9.851, 13.593], [0.915, 10.675, 19.34], [4.433, 5.064, 19.106], [0.244, 2.387, 14.489], [9.693, 9.68, 18.642], [4.444, 10.832, 21.382], [9.252, 9.988, 16.723], [9.696, 6.994, 20.887], [9.629, 8.768, 15.274], [7.945, 10.834, 21.384], [6.195, 4.468, 21.087], [7.945, 1.701, 22.859], [2.694, 2.996, 22.482], [0.944, 10.833, 21.383], [9.697, 4.464, 21.083], [7.947, 5.58, 21.364], [0.947, 1.699, 22.859], [4.442, 9.384, 22.902], [9.668, 6.6, 18.171], [4.445, 1.698, 22.858], [4.6, 4.735, 12.752], [2.667, 6.464, 17.269], [5.094, 2.261, 15.283], [1.301, 2.847, 18.716], [6.195, 9.722, 21.095], [7.947, 4.143, 22.897], [6.194, 1.75, 20.9], [6.193, 8.24, 22.473], [7.834, 7.849, 14.944], [5.96, 9.442, 18.855], [8.369, 8.107, 18.502], [4.443, 5.58, 21.366], [2.693, 9.719, 21.091], [8.247, 5.418, 19.305], [9.694, 1.745, 20.901], [6.823, 6.031, 12.215], [7.942, 6.946, 22.837], [6.477, 5.897, 17.368], [2.511, 4.488, 18.138], [0.764, 5.336, 19.17], [6.427, 10.708, 14.314], [4.443, 4.141, 22.898], [7.646, 1.571, 17.705], [10.652, 2.64, 16.461], [6.448, 4.559, 18.791], [7.408, 9.89, 12.81], [2.474, 7.988, 18.648], [6.144, 10.593, 17.194], [3.622, 2.577, 17.67], [1.545, 1.093, 16.644], [1.391, 3.376, 13.437], [5.29, 8.119, 11.386], [1.299, 5.879, 15.615], [7.789, 2.962, 19.171], [4.219, 4.632, 16.378], [10.181, 6.913, 16.198], [2.736, 5.773, 12.224], [8.255, 2.073, 15.799], [9.948, 1.113, 13.164], [5.184, 10.312, 15.597], [3.468, 10.45, 15.145], [0.392, 2.528, 12.026]]}, "run_times": ["melt and quench of 2 cells with the learned potential PET-MAD, 64 runs (161 atoms): 2,047 to 5,762 s each on 4 vCPUs (AMD EPYC, Intel Xeon).", "r²SCAN relaxation, 128 runs (161 atoms): 95 to 1,109 s each on 16 vCPUs (AMD EPYC, Intel Xeon).", "HSE06 single point, 4 runs (161 atoms): 437 to 727 s each on 16 vCPUs (AMD EPYC, Intel Xeon)."]}